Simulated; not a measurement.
{"material": "amorphous SiO₂/largely crystalline HfO₂ with an oxide layer of 75% V and 25% Sn", "family": "dipole layers between amorphous silica and largely crystalline hafnia", "design": {"dopant": "Sn", "codopant": "V", "share": 75}, "added_cations_1e14_per_cm2": {"Sn": 1.81, "V": 5.44}, "method": "Learned potentials made this structure. NEP89 quenched the two films, and PET-MAD relaxed them, and then, with every mass set to 25 u, melted the middle of the stack at 5000 K, held it at 3200 K for 4.5 ps, cooled it to 1400 K in 9 ps and then to 100 K, and relaxed it. r²SCAN at 500 eV (PAW, Γ point, dipole correction) then relaxed it for up to 12 steps, towards 0.12 eV/Å. Atoms tagged 0 stayed where the potentials put them, and those tagged 2 moved as one body. The undoped stacks' and crystalline oxides' values were calculated beforehand in the DFT code, with the same PAW files. A threshold shift is the vacuum step of a blank, which is the same stack with a layer of HfO₂, less this stack's.", "check_against_measurements": "This method missed its check: for six elements, differences between mean shifts were 0.32 V off, where 0.25 was allowed and predicting no change gives 0.44. That supports a large change's direction, and not its size. The other quantities are unchecked. No measured shift was compared for Sn. No measured shift was compared for V.", "limits": "There is no silicon channel, gate metal or fixed charge, and the layer was put at the interface by hand. The potentials have no explicit long-range electrostatics. PET-MAD's energies favour large dipoles more than r²SCAN's do, so it probably exaggerates differences between layers. The slab's free faces can set its gap. The melt's height is fixed by an assumed volume for each oxide, which the added thickness mostly repeats.", "note": "This is one small glass. Its step scatters from glass to glass by 0.6 to 1.2 V, depending on the layer, so only the mean of many is a prediction. A state's shares are as the DFT code divides it among the atoms, and another division would give other shares.", "zero_of_the_shifts": "The blank only adds HfO₂ to HfO₂, which should shift nothing, yet its vacuum step lies 0.26 ± 0.05 V from that of the stack with no layer, for an unknown cause. So the zero of these shifts is unsure by about that much, and those from the blank were mostly more negative than the measured ones. This layer's mean shift is negative from the blank and positive from the stack with no layer, so the calculation doesn't show which way it moves a threshold.", "threshold_shift_of_all_cells_V": {"mean": -0.144, "standard_error": 0.078, "cells": 119, "mean_from_the_stack_with_no_layer": 0.134}, "r2SCAN": {"vacuum_step_hafnia_less_silica_eV": -1.218, "slab_gap_eV": 2.173, "highest_filled_state_shares": {"O": 0.94, "Si": 0.0, "Hf": 0.05, "V": 0.0, "Sn": 0.01}, "lowest_empty_state_shares": {"O": 0.23, "Si": 0.0, "Hf": 0.02, "V": 0.75, "Sn": 0.0}, "threshold_shift_V": 0.242, "largest_force_left_eV_per_angstrom": 0.087, "dopants": {"Sn": {"effective_coordination_number": 4.44, "oxygen_bond_angstrom": 1.99, "share_of_its_oxygens_on_Si": 0.33, "share_of_its_oxygens_on_Hf": 0.44}, "V": {"effective_coordination_number": 3.82, "oxygen_bond_angstrom": 1.726, "share_of_its_oxygens_on_Si": 0.18, "share_of_its_oxygens_on_Hf": 0.45}}, "Si_O_Si_bridges": 43, "oxygens_on_one_Si": 10, "O_O_bonds": 0}, "structure_from_the_learned_potentials": {"cell_angstrom": [10.5, 10.5, 30.0], "elements": "O O O O O O Si O Si Si Si O O O O O Si Si Si O O O O O O Si Si Si O O O Si O O O O Si O O O O Si O O O O Si Si O O Si Si O O Si O O O O O Si Si Si Si O O O Si O O O Si O O Hf O O Hf O Hf O O O Hf O Hf O O O O Hf O Hf Hf Hf Hf O O O O O O Hf O O O Hf O Hf O O O O Hf O O Hf Hf O O O Hf O O Hf O Hf O O O Hf Hf O O O Hf Hf O O O O Hf O O V Sn V O O V O O O V V O O O O O O O O Sn O O V O O O O", "tags": "101110011011010001010010011000100001011110010000100011110011111001010101211122122221221112212111211211222111121122221212211221122111221221112221111111111111111111111111111", "positions_angstrom": [[7.658, 2.506, 9.992], [5.072, 6.774, 6.575], [5.323, 4.048, 10.024], [7.539, 5.055, 10.874], [3.088, 8.457, 10.758], [7.881, 7.636, 6.238], [1.552, 8.604, 6.581], [5.664, 8.953, 10.599], [3.844, 4.677, 9.775], [4.148, 9.952, 6.413], [6.072, 3.051, 16.338], [3.443, 5.863, 10.804], [2.979, 3.093, 6.483], [4.026, 2.246, 12.75], [3.766, 5.393, 8.305], [9.77, 1.144, 8.67], [4.413, 2.364, 6.714], [4.453, 8.743, 11.635], [8.202, 1.289, 9.074], [2.721, 3.514, 10.085], [1.189, 4.68, 8.064], [5.832, 3.13, 6.406], [1.944, 0.715, 12.29], [2.469, 7.542, 7.445], [9.342, 5.638, 5.517], [2.33, 7.036, 10.875], [3.534, 0.883, 12.034], [9.357, 4.074, 5.964], [6.7, 7.83, 8.43], [0.802, 9.751, 7.444], [1.17, 6.734, 9.793], [0.252, 5.694, 8.925], [4.373, 0.968, 5.866], [9.897, 6.681, 7.925], [2.63, 5.498, 5.982], [9.412, 6.233, 12.348], [3.447, 0.871, 8.867], [10.39, 1.912, 11.286], [0.578, 10.113, 10.227], [6.448, 3.025, 12.211], [7.921, 7.709, 10.748], [7.42, 2.819, 6.686], [1.883, 1.278, 8.684], [4.799, 4.818, 13.139], [0.444, 3.66, 5.876], [4.423, 2.023, 8.302], [1.805, 4.212, 6.608], [0.62, 0.262, 8.684], [4.301, 10.062, 12.571], [3.784, 10.035, 8.006], [9.432, 7.019, 6.385], [6.34, 7.835, 6.852], [5.657, 2.896, 14.762], [10.087, 4.662, 9.973], [7.046, 8.728, 9.792], [1.603, 7.029, 12.35], [8.34, 2.939, 5.278], [7.462, 1.465, 7.619], [4.582, 7.473, 12.6], [3.792, 0.808, 10.432], [5.222, 3.246, 13.263], [7.9, 6.388, 11.722], [5.327, 6.334, 13.465], [3.541, 6.37, 7.03], [8.438, 3.956, 7.362], [7.732, 10.226, 9.556], [2.795, 9.296, 5.708], [6.743, 3.649, 10.748], [5.598, 9.187, 6.288], [10.015, 10.271, 12.831], [0.24, 7.899, 5.841], [0.469, 0.426, 11.671], [7.821, 3.126, 22.704], [3.522, 1.396, 21.029], [2.552, 6.594, 20.526], [8.696, 1.318, 21.036], [7.82, 10.128, 22.705], [3.982, 1.373, 23.201], [2.72, 8.798, 16.416], [1.317, 6.622, 24.296], [7.864, 1.375, 24.661], [10.349, 6.624, 22.902], [10.348, 3.124, 22.904], [7.631, 3.345, 20.623], [2.612, 4.872, 24.672], [1.317, 3.122, 24.297], [9.184, 6.503, 19.203], [1.264, 8.342, 20.811], [1.25, 4.936, 20.946], [7.864, 4.874, 24.659], [6.571, 3.121, 24.291], [7.543, 6.861, 16.455], [9.234, 4.873, 23.189], [2.57, 3.311, 20.603], [5.505, 6.505, 16.879], [7.792, 9.927, 20.601], [0.171, 1.372, 24.717], [1.194, 6.56, 18.991], [9.136, 8.38, 21.057], [5.425, 1.371, 24.722], [5.756, 8.629, 17.227], [2.147, 3.585, 16.433], [1.317, 10.121, 24.297], [0.17, 4.874, 24.718], [2.571, 6.626, 22.715], [9.068, 4.908, 21.127], [9.519, 6.444, 16.047], [3.836, 10.107, 19.114], [4.923, 1.388, 19.025], [10.347, 10.122, 22.906], [9.94, 4.807, 17.191], [1.228, 3.454, 18.992], [5.095, 10.122, 22.909], [6.571, 6.621, 24.29], [2.612, 1.376, 24.674], [5.424, 8.371, 24.722], [5.241, 8.602, 19.348], [9.234, 1.373, 23.189], [9.29, 10.257, 19.117], [2.569, 3.127, 22.714], [7.822, 6.626, 22.704], [7.686, 6.7, 20.579], [3.747, 8.344, 20.976], [2.612, 8.375, 24.671], [3.984, 8.372, 23.2], [6.395, 8.301, 21.061], [10.376, 8.18, 19.29], [5.424, 4.872, 24.722], [7.863, 8.374, 24.659], [9.171, 3.028, 19.283], [2.407, 10.034, 20.536], [10.361, 4.892, 19.447], [0.17, 8.371, 24.719], [5.095, 3.122, 22.909], [7.498, 8.289, 19.023], [6.571, 10.121, 24.291], [9.235, 8.372, 23.189], [4.431, 6.87, 18.665], [6.342, 10.466, 19.377], [6.734, 5.08, 20.117], [5.096, 6.621, 22.908], [3.982, 4.872, 23.201], [2.569, 10.128, 22.715], [3.745, 4.886, 21.002], [9.168, 3.594, 15.984], [0.91, 3.483, 10.828], [10.041, 1.367, 19.352], [9.762, 8.158, 17.217], [0.528, 10.074, 15.508], [9.684, 9.696, 14.542], [9.571, 8.056, 14.486], [8.72, 4.868, 14.939], [1.336, 9.556, 18.589], [1.738, 9.932, 16.894], [0.468, 5.925, 13.073], [10.126, 2.576, 15.221], [1.019, 4.382, 12.598], [5.711, 4.536, 16.877], [2.597, 0.946, 16.894], [6.89, 6.496, 12.986], [8.277, 10.049, 15.54], [7.691, 2.797, 16.485], [0.247, 1.544, 17.818], [7.754, 8.814, 17.089], [0.904, 1.138, 20.387], [5.993, 2.436, 20.24], [2.02, 2.549, 17.598], [5.017, 6.645, 15.004], [0.625, 6.051, 14.724], [5.45, 1.854, 17.198], [3.427, 2.782, 18.747]]}, "structure_after_r2SCAN": {"cell_angstrom": [10.5, 10.5, 30.0], "elements": "O O O O O O Si O Si Si Si O O O O O Si Si Si O O O O O O Si Si Si O O O Si O O O O Si O O O O Si O O O O Si Si O O Si Si O O Si O O O O O Si Si Si Si O O O Si O O O Si O O Hf O O Hf O Hf O O O Hf O Hf O O O O Hf O Hf Hf Hf Hf O O O O O O Hf O O O Hf O Hf O O O O Hf O O Hf Hf O O O Hf O O Hf O Hf O O O Hf Hf O O O Hf Hf O O O O Hf O O V Sn V O O V O O O V V O O O O O O O O Sn O O V O O O O", "tags": "101110011011010001010010011000100001011110010000100011110011111001010101211122122221221112212111211211222111121122221212211221122111221221112221111111111111111111111111111", "positions_angstrom": [[7.699, 2.549, 9.932], [5.072, 6.774, 6.575], [5.34, 4.079, 9.98], [7.576, 5.104, 10.749], [3.127, 8.456, 10.763], [7.881, 7.636, 6.238], [1.552, 8.604, 6.581], [5.696, 8.929, 10.601], [3.848, 4.693, 9.781], [4.148, 9.952, 6.413], [6.661, 2.942, 15.971], [3.439, 5.885, 10.8], [2.979, 3.093, 6.483], [4.1, 2.236, 12.679], [3.766, 5.393, 8.305], [9.77, 1.144, 8.67], [4.413, 2.364, 6.714], [4.492, 8.719, 11.641], [8.202, 1.289, 9.074], [2.737, 3.526, 10.101], [1.189, 4.68, 8.064], [5.832, 3.13, 6.406], [2.016, 0.694, 12.273], [2.469, 7.542, 7.445], [9.342, 5.638, 5.517], [2.319, 7.057, 10.867], [3.6, 0.859, 12.011], [9.357, 4.074, 5.964], [6.7, 7.83, 8.43], [0.802, 9.751, 7.444], [1.182, 6.742, 9.765], [0.252, 5.694, 8.925], [4.373, 0.968, 5.866], [9.897, 6.681, 7.925], [2.63, 5.498, 5.982], [9.535, 6.232, 12.175], [3.447, 0.871, 8.867], [10.489, 1.931, 11.267], [0.63, 10.094, 10.195], [6.535, 3.037, 12.106], [7.989, 7.74, 10.7], [7.42, 2.819, 6.686], [1.883, 1.278, 8.684], [4.864, 4.796, 13.002], [0.444, 3.66, 5.876], [4.423, 2.023, 8.302], [1.805, 4.212, 6.608], [0.62, 0.262, 8.684], [4.358, 10.047, 12.568], [3.784, 10.035, 8.006], [9.432, 7.019, 6.385], [6.34, 7.835, 6.852], [5.798, 2.863, 14.603], [10.104, 4.642, 9.96], [7.068, 8.73, 9.784], [1.575, 7.1, 12.317], [8.34, 2.939, 5.278], [7.462, 1.465, 7.619], [4.654, 7.464, 12.623], [3.835, 0.775, 10.413], [5.301, 3.237, 13.135], [8.019, 6.393, 11.635], [5.443, 6.277, 13.367], [3.541, 6.37, 7.03], [8.438, 3.956, 7.362], [7.726, 10.238, 9.552], [2.795, 9.296, 5.708], [6.786, 3.702, 10.657], [5.598, 9.187, 6.288], [10.109, 10.192, 12.679], [0.24, 7.899, 5.841], [0.573, 0.445, 11.6], [8.552, 3.071, 22.227], [4.246, 1.353, 20.55], [3.307, 6.538, 20.0], [9.419, 1.248, 20.577], [8.551, 10.072, 22.228], [4.713, 1.318, 22.724], [3.385, 8.796, 15.828], [2.047, 6.567, 23.819], [8.595, 1.32, 24.184], [11.08, 6.569, 22.425], [11.079, 3.068, 22.427], [8.337, 3.288, 20.165], [3.342, 4.817, 24.195], [2.048, 3.067, 23.82], [9.854, 6.376, 18.47], [1.995, 8.282, 20.273], [1.997, 4.898, 20.439], [8.595, 4.819, 24.182], [7.302, 3.066, 23.814], [8.027, 6.704, 16.174], [9.965, 4.818, 22.712], [3.309, 3.267, 20.132], [6.008, 6.303, 16.701], [8.512, 9.857, 20.158], [0.902, 1.317, 24.24], [1.85, 6.48, 18.474], [9.875, 8.274, 20.526], [6.155, 1.316, 24.245], [6.239, 8.445, 16.934], [2.769, 3.551, 15.991], [2.048, 10.066, 23.82], [0.901, 4.818, 24.241], [3.301, 6.57, 22.238], [9.797, 4.907, 20.612], [10.036, 6.318, 16.093], [4.49, 10.036, 18.684], [5.603, 1.306, 18.674], [11.078, 10.067, 22.428], [10.502, 4.47, 16.791], [1.915, 3.325, 18.569], [5.826, 10.067, 22.432], [7.302, 6.566, 23.813], [3.342, 1.32, 24.196], [6.155, 8.316, 24.245], [5.885, 8.543, 19.031], [9.965, 1.318, 22.712], [9.963, 10.215, 18.66], [3.3, 3.072, 22.237], [8.552, 6.571, 22.227], [8.42, 6.626, 20.088], [4.453, 8.313, 20.575], [3.343, 8.319, 24.194], [4.714, 8.317, 22.722], [7.129, 8.215, 20.679], [11.091, 8.124, 18.765], [6.155, 4.817, 24.245], [8.594, 8.318, 24.182], [9.851, 2.933, 18.833], [3.074, 9.992, 20.097], [11.083, 4.792, 18.973], [0.901, 8.316, 24.242], [5.826, 3.067, 22.432], [8.118, 8.188, 18.61], [7.302, 10.066, 23.814], [9.966, 8.317, 22.712], [4.906, 6.756, 18.456], [6.994, 10.354, 19.005], [7.44, 5.029, 19.623], [5.826, 6.566, 22.43], [4.713, 4.817, 22.724], [3.3, 10.073, 22.238], [4.483, 4.812, 20.531], [9.814, 3.508, 15.375], [0.945, 3.567, 10.903], [10.738, 1.296, 18.874], [10.275, 8.241, 16.796], [1.056, 9.937, 15.061], [10.07, 9.521, 14.316], [9.884, 7.883, 14.205], [9.538, 4.97, 14.474], [1.999, 9.474, 18.016], [2.378, 9.891, 16.332], [0.507, 6.016, 13.193], [10.784, 2.523, 14.599], [1.14, 4.517, 12.626], [6.402, 4.373, 16.68], [3.241, 0.921, 16.347], [6.995, 6.45, 12.896], [8.689, 10.013, 15.282], [8.26, 2.76, 15.641], [0.932, 1.476, 17.331], [8.207, 8.698, 16.691], [1.603, 1.033, 19.913], [6.723, 2.341, 19.853], [2.706, 2.471, 17.125], [5.264, 6.452, 14.952], [1.137, 6.23, 14.766], [6.305, 1.687, 16.891], [4.141, 2.705, 18.245]]}, "run_times": ["melt and quench of 2 cells with the learned potential PET-MAD, 64 runs (171 atoms): 2,137 to 6,844 s each on 4 vCPUs (AMD EPYC, Intel Xeon).", "r²SCAN relaxation, 128 runs (171 atoms): 112 to 1,856 s each on 16 vCPUs (AMD EPYC, Intel Xeon).", "HSE06 single point, 4 runs (171 atoms): 634 to 1,281 s each on 16 vCPUs (AMD EPYC, Intel Xeon)."]}